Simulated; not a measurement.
{"formula": "WSb2O6", "space_group": "P2_1", "property": "orbital make-up of the electronic states", "method": {"name": "r²SCAN, with Löwdin's projections of the states", "program": "our DFT code", "known_error": "In our tests on 61 crystals, our DFT code and VASP agreed within 0.05 eV on a centre and 1 point on a share nine times in ten, but another choice of orbitals often changes a share by 10 to 60% of itself, and typically moves a centre by 0.1 eV, or by 0.3 for an early metal's d and 0.7 for a metal's p."}, "notes": ["Our DFT code projects the states on free atoms' orbitals, made orthogonal by Löwdin's method, and our own script averages over energy, so counts and shares are approximate.", "A shell's centre is the mean energy of the middle 80% of its filled states, over all its element's atoms, and its marks are the means around their 10% and 90% points. Its count includes its share of the bonds, so a formally empty shell has one too.", "What a shell has below the lowest energy that is counted, as in the 2s bands of N, O and F, is left out, so its count can be short.", "Energies are from the valence-band top, and states are counted down to −12 eV, or −17 for Sb 5s. A shell may have gaps between its marks, so its centre is a mean and needn't be a level. Weight in a distant band can pull a mark far out, and the centre too.", "The shares of the highest filled and the lowest empty state are means over any states that are degenerate with them. Those within 0.3 eV can differ, since a flatter band nearby can outweigh that state.", "The rest of the states lies in shells that aren't named, such as most elements' outer s, or in no orbital, as between the atoms. Most metals' empty p shells aren't projected on, so their neighbours' counts and shares take in part of that weight.", "These states are calculated without spin–orbit coupling, which would split Sb 5p and W 5d.", "The remaining notes are on the crystal's structure and ground state.", "The gap in r²SCAN is typically 20 to 30% too narrow, by our tests."], "values": {"filled_shells": {"W 5d": {"electrons_per_atom": 3.1, "centre_eV": -5.01, "lower_mark_eV": -6.9, "upper_mark_eV": -2.7}, "Sb 5s": {"electrons_per_atom": 1.6, "centre_eV": -5.8, "lower_mark_eV": -9.3, "upper_mark_eV": -0.4}, "Sb 5p": {"electrons_per_atom": 1.5, "centre_eV": -3.52, "lower_mark_eV": -6.0, "upper_mark_eV": -0.5}, "O 2p": {"electrons_per_atom": 4.9, "centre_eV": -3.29, "lower_mark_eV": -6.5, "upper_mark_eV": -1.2}}, "shares_within_0.3_eV_of_the_valence_band_top_percent": {"O 2p": 56, "Sb 5s": 22, "Sb 5p": 18, "W 5d": 2, "the rest": 2}, "shares_within_0.3_eV_of_the_conduction_band_bottom_percent": {"W 5d": 70, "O 2p": 24, "Sb 5p": 2, "the rest": 4}, "shares_of_the_highest_filled_state_percent": {"O 2p": 54, "Sb 5s": 24, "Sb 5p": 19, "W 5d": 1, "the rest": 2}, "shares_of_the_lowest_empty_state_percent": {"W 5d": 71, "O 2p": 25, "Sb 5p": 1, "the rest": 2}}, "structure": {"cell": {"a": 5.578, "b": 4.989, "c": 9.289, "beta": 96.79}, "sites": [["W", "2a", 0.2432, 0, 0.4904], ["Sb", "2a", 0.1155, 0.5091, 0.1679], ["Sb", "2a", 0.3862, 0.4025, 0.8311], ["O", "2a", 0.0331, 0.6838, 0.5588], ["O", "2a", 0.1108, 0.2736, 0.9338], ["O", "2a", 0.2337, 0.8064, 0.3153], ["O", "2a", 0.2699, 0.096, 0.6877], ["O", "2a", 0.3861, 0.6452, 0.0618], ["O", "2a", 0.463, 0.2372, 0.443]], "relaxed_in": "r²SCAN", "starting_structure": "a calculated one from the Materials Project"}, "ground_state": {"method": "r²SCAN", "program": "our DFT code", "energy_above_hull_meV_per_atom": 0, "magnetic_order": "none"}, "run_times": {"this_property": ["Our DFT code, r²SCAN single point with density of states (18 atoms, 75 k-points, 660-point k-mesh for the density of states): 56 s on 16 vCPUs (AMD EPYC)."]}}